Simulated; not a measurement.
{"formula": "Ba3P2S8", "space_group": "P-3m1", "property": "infrared spectrum", "method": {"name": "r²SCAN+rVV10, from the harmonic vibrations at Γ and the Born charges, with the response to a field in r²SCAN", "program": "dft", "known_error": "In our tests of r²SCAN on 200 measured infrared and Raman lines of 41 crystals, half of the frequencies were within 1.6% and nine in ten within 7%, soft ones worst, but no intensity was compared with a measurement."}, "notes": ["By symmetry, the optical modes are 5A1g + 6Eg, seen in Raman spectra alone; 5A2u + 6Eu, seen in infrared spectra alone; and A1u + A2g, seen in neither.", "The lines are at their harmonic, transverse frequencies, and a negative one is imaginary. Stability away from Γ wasn't calculated. Intensities are areas, averaged over directions and for a mole of the formula as it's written. A relative one has the largest as 100, and is null where symmetry forbids the line. Brackets give the direction of the field that is absorbed. Only the main shares of the kinetic energy are given. A line with no motion named may still stretch bonds.", "The remaining notes are on the crystal's structure and ground state.", "The gap in r²SCAN+rVV10 is typically 20 to 30% too narrow, by our tests."], "caution": "Some of these results are doubtful; see the notes after them.", "values": {"infrared_active_lines": 11, "strongest_line_cm-1": null, "as_calculated_for_the_unstable_structure": {"strongest_line_cm-1": 559, "its_intensity_km_per_mol": 1679, "total_intensity_km_per_mol": 4407, "highest_polar_longitudinal_frequency_cm-1": 634, "lines": [{"frequency_cm-1": -37, "symmetry": "Eu (⊥ c)", "relative_intensity": 14, "raman_active": false, "kinetic_energy": "S 59%, Ba 38%"}, {"frequency_cm-1": 62, "symmetry": "Eu (⊥ c)", "relative_intensity": 0, "raman_active": false, "kinetic_energy": "Ba 80%, S 19%"}, {"frequency_cm-1": 65, "symmetry": "Eg", "relative_intensity": null, "raman_active": true, "kinetic_energy": "Ba 70%, S 24%"}, {"frequency_cm-1": 83, "symmetry": "A1g", "relative_intensity": null, "raman_active": true, "kinetic_energy": "Ba 87%"}, {"frequency_cm-1": 88, "symmetry": "A2g", "relative_intensity": null, "raman_active": false, "kinetic_energy": "S 100%", "motion": "turns PS₄ groups"}, {"frequency_cm-1": 97, "symmetry": "Eg", "relative_intensity": null, "raman_active": true, "kinetic_energy": "S 73%, Ba 19%"}, {"frequency_cm-1": 97, "symmetry": "A2u (∥ c)", "relative_intensity": 0, "raman_active": false, "kinetic_energy": "Ba 98%"}, {"frequency_cm-1": 98, "symmetry": "A1u", "relative_intensity": null, "raman_active": false, "kinetic_energy": "S 100%", "motion": "turns PS₄ groups"}, {"frequency_cm-1": 106, "symmetry": "Eg", "relative_intensity": null, "raman_active": true, "kinetic_energy": "S 82%", "motion": "turns PS₄ groups"}, {"frequency_cm-1": 115, "symmetry": "Eu (⊥ c)", "relative_intensity": 28, "raman_active": false, "kinetic_energy": "S 66%, Ba 25%"}, {"frequency_cm-1": 133, "symmetry": "A2u (∥ c)", "relative_intensity": 28, "raman_active": false, "kinetic_energy": "S 46%, Ba 44%", "motion": "shifts PS₄ groups"}, {"frequency_cm-1": 145, "symmetry": "A1g", "relative_intensity": null, "raman_active": true, "kinetic_energy": "S 70%, P 17%", "motion": "shifts PS₄ groups"}, {"frequency_cm-1": 190, "symmetry": "Eu (⊥ c)", "relative_intensity": 0, "raman_active": false, "kinetic_energy": "S 98%", "motion": "bends PS₄ groups"}, {"frequency_cm-1": 196, "symmetry": "Eg", "relative_intensity": null, "raman_active": true, "kinetic_energy": "S 98%", "motion": "bends PS₄ groups"}, {"frequency_cm-1": 260, "symmetry": "Eg", "relative_intensity": null, "raman_active": true, "kinetic_energy": "S 86%", "motion": "bends PS₄ groups"}, {"frequency_cm-1": 263, "symmetry": "Eu (⊥ c)", "relative_intensity": 7, "raman_active": false, "kinetic_energy": "S 85%", "motion": "bends PS₄ groups"}, {"frequency_cm-1": 295, "symmetry": "A2u (∥ c)", "relative_intensity": 4, "raman_active": false, "kinetic_energy": "S 81%, P 17%", "motion": "bends PS₄ groups"}, {"frequency_cm-1": 304, "symmetry": "A1g", "relative_intensity": null, "raman_active": true, "kinetic_energy": "S 85%", "motion": "bends PS₄ groups"}, {"frequency_cm-1": 445, "symmetry": "A2u (∥ c)", "relative_intensity": 0, "raman_active": false, "kinetic_energy": "S 100%", "motion": "stretches P–S symmetrically"}, {"frequency_cm-1": 445, "symmetry": "A1g", "relative_intensity": null, "raman_active": true, "kinetic_energy": "S 100%", "motion": "stretches P–S symmetrically"}, {"frequency_cm-1": 548, "symmetry": "Eg", "relative_intensity": null, "raman_active": true, "kinetic_energy": "P 62%, S 38%", "motion": "stretches P–S antisymmetrically"}, {"frequency_cm-1": 559, "symmetry": "Eu (⊥ c)", "relative_intensity": 100, "raman_active": false, "kinetic_energy": "P 63%, S 37%", "motion": "stretches P–S antisymmetrically"}, {"frequency_cm-1": 598, "symmetry": "A1g", "relative_intensity": null, "raman_active": true, "kinetic_energy": "P 64%, S 35%", "motion": "stretches P–S antisymmetrically"}, {"frequency_cm-1": 599, "symmetry": "A2u (∥ c)", "relative_intensity": 79, "raman_active": false, "kinetic_energy": "P 63%, S 37%", "motion": "stretches P–S antisymmetrically"}]}}, "structure": {"cell": {"a": 6.623, "c": 8.668}, "sites": [["Ba", "1a", 0, 0, 0], ["Ba", "2d", "1/3", "2/3", 0.3688], ["P", "2d", "1/3", "2/3", 0.7828], ["S", "2d", "1/3", "2/3", 0.0149], ["S", "6i", 0.1689, 0.8311, 0.692]], "relaxed_in": "r²SCAN+rVV10", "starting_structure": "a calculated one from the Materials Project"}, "ground_state": {"method": "r²SCAN+rVV10", "program": "dft", "energy_above_hull_meV_per_atom": 0, "magnetic_order": "none"}, "notes_on_the_results": {"notes": ["No line or strength counts as a value, since the structure is unstable.", "The Born charges, as means over directions and each element's atoms, are 2.85 for Ba, 2.70 for P and −1.74 for S.", "An imaginary frequency means that in r²SCAN+rVV10 the crystal would distort along that vibration. Moving the atoms along the vibration at 37i cm⁻¹ would lower the space group to Cm or C2, or further, depending on how its components are combined."]}, "run_times": {"this_property": ["r²SCAN+rVV10 finite-difference Γ-point phonons with their ground state (13 atoms, 48 k-points): 49 s on 16 vCPUs (AMD EPYC).", "r²SCAN DFPT permittivity and Born charges with their ground state (13 atoms, 48 k-points, 48-point k-mesh for the density and further k-points of its own for the field's response): 20 s on 16 vCPUs (AMD EPYC).", "Together these used 18 vCPU-minutes."]}}